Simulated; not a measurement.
{"formula": "Mg2SeS", "space_group": "P-4m2", "property": "electronic permittivity and Born charges", "method": {"name": "HSE06 perturbation theory, with the ions held, on the structure from r²SCAN", "program": "dft", "known_error": "In our tests of HSE06 on 19 crystals without moments, the electronic permittivity was typically 2% from the measured one, and at worst 35% too low."}, "notes": ["The indices and the reflectance, at normal incidence, hold well below the gap and above the vibrations, and the polarisability is by Clausius and Mossotti's relation. A single permittivity is a mean over directions, and the single index and the reflectance follow from the mean electronic permittivity. The principal indices are listed lowest first, and the birefringence is their spread.", "Tensors have x along a and y in the plane of a and b, and a Born tensor is that of the atom at its site's listed position, with a row for each direction of the field.", "The structure's stability wasn't tested in HSE06.", "The remaining notes are on the crystal's structure and ground state.", "The gap in r²SCAN is typically 20 to 30% too narrow, by our tests."], "structure": {"cell": {"a": 4.106, "c": 5.797}, "sites": [["Mg", "2g", 0, 0.5, 0.2627], ["Se", "1a", 0, 0, 0], ["S", "1c", 0.5, 0.5, 0.5]], "relaxed_in": "r²SCAN", "starting_structure": "a calculated one from the Materials Project"}, "values": {"electronic_permittivity": 4.01, "refractive_index": 2.0, "principal_refractive_indices": [2.001, 2.001, 2.002], "birefringence": 0.001, "reflectance_below_the_gap": 0.111, "electronic_polarisability_Å3_per_formula_unit": 11.7, "electronic_permittivity_tensor": [[4.01, 0, 0], [0, 4.01, 0], [0, 0, 4.01]], "born_charges_e": [{"site": "Mg", "mean": 1.91, "tensor": [[1.9, 0, 0], [0, 1.91, 0], [0, 0, 1.91]]}, {"site": "Se", "mean": -1.82, "tensor": [[-1.8, 0, 0], [0, -1.8, 0], [0, 0, -1.86]]}, {"site": "S", "mean": -1.99, "tensor": [[-2.01, 0, 0], [0, -2.01, 0], [0, 0, -1.97]]}]}, "ground_state": {"method": "r²SCAN", "program": "dft", "energy_above_hull_meV_per_atom": 26, "magnetic_order": "none"}, "run_times": {"this_property": ["HSE06 single point (4 atoms, 36 k-points): 8 s on 16 vCPUs (Intel Xeon).", "HSE06 DFPT permittivity and Born charges with their ground state (4 atoms, 36 k-points, further k-points of its own for the field's response): 32 s on 16 vCPUs (Intel Xeon).", "Together these used 11 vCPU-minutes."]}}